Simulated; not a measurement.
{"formula": "Zr2Cu3Zn9", "space_group": "Cmcm", "property": "relaxed structure and formation energy", "method": {"name": "r²SCAN", "program": "dft", "known_error": "On alloys and other crystals with few anions or none in our tests, it missed measured formation enthalpies by 0.05 eV per atom and volumes by 1.5% on average. Its competing phases and elements may have used any of our builds. Put on one zero, their energies agreed within 0.13 meV per atom in nine of ten, but about one magnetic run in fifty ended in another state."}, "notes": ["A learned potential took the relaxation's first steps, and DFT finished it. No distortion of lower symmetry was looked for, except any that an order of spins or orbitals brings, so the crystal may be unstable against one.", "The hull is built from a list of measured and predicted phases of these elements, in the same method. Most of those were relaxed by a learned potential and then loosely by DFT, which in a few left the potential's cell as it was.", "In our tests the cohesive energies of 22 transition metals missed by 0.4 eV per atom on average, and a compound carries its elements' errors in proportion.", "The states at the Fermi level are averaged over about 0.1 eV.", "A label such as Cu1 counts that element's sites, in the structure's order.", "The formation energy is relative to ω-Zr (lower in r²SCAN than its usual form), fcc Cu and hcp Zn.", "Our list of phases has no other structure of this formula, so none was compared."], "structure": {"cell": {"a": 12.458, "b": 7.466, "c": 8.74}, "sites": [["Zr", "8g", 0.1561, 0.1557, 0.25], ["Cu", "4a", 0, 0, 0], ["Cu", "8e", 0.3172, 0, 0], ["Zn", "4c", 0, 0.8615, 0.25], ["Zn", "8f", 0, 0.3342, 0.0495], ["Zn", "8g", 0.1052, 0.5401, 0.25], ["Zn", "16h", 0.1664, 0.1799, 0.5867]], "relaxed_in": "r²SCAN", "before_relaxation": {"source": "a calculated one from the Alexandria database", "space_group": "Cmcm", "cell": {"a": 12.592, "b": 7.561, "c": 8.895}, "sites": [["Zr", "8g", 0.156, 0.1551, 0.25], ["Cu", "4a", 0, 0, 0], ["Cu", "8e", 0.3178, 0, 0], ["Zn", "4c", 0, 0.8646, 0.25], ["Zn", "8f", 0, 0.3335, 0.0557], ["Zn", "8g", 0.1068, 0.5403, 0.25], ["Zn", "16h", 0.1663, 0.1798, 0.5857]]}}, "values": {"formation_energy_eV_per_atom": -0.217, "energy_above_hull_meV_per_atom": 24, "cohesive_energy_eV_per_atom": 2.81, "band_gap_eV": 0.0, "states_at_fermi_level_per_eV_per_atom": 0.44, "unenhanced_sommerfeld_coefficient_mJ_per_K2_per_mol_of_atoms": 1.03, "density_g_per_cm3": 7.86, "volume_Å3_per_atom": 14.52, "magnetic_order": "none", "dimensions_of_bonding": 3, "is_polar": false, "nearest_neighbours_Å": {"Cu–Zn": 2.41, "Zr–Zn": 2.89}, "neighbours": {"Zr": "11 Zn at 2.89 to 3.10 Å and 4 Cu (2 at 3.15 and 2 at 3.19 Å)", "Cu1": "8 Zn (2 at 2.42, 2 at 2.53 and 4 at 2.58 Å) and 4 Zr at 3.15 Å", "Cu2": "8 Zn at 2.41 to 2.63 Å and 2 Zr at 3.19 Å", "Zn1": "2 Cu at 2.42 Å, 8 Zn (4 at 2.54, 2 at 2.73 and 2 at 3.00 Å) and 2 Zr at 2.93 Å [icosahedron]", "Zn2": "3 Cu (1 at 2.53 and 2 at 2.63 Å), 8 Zn (5 at 2.62 to 2.67 and 3 at 3.00 to 3.07 Å) and 2 Zr at 2.94 Å", "Zn3": "2 Cu at 2.41 Å, 8 Zn (6 at 2.62 to 2.73 and 2 at 3.07 Å) and 2 Zr at 2.94 and 3.10 Å [distorted icosahedron]", "Zn4": "3 Cu (1 at 2.43, 1 at 2.52 and 1 at 2.58 Å), 5 Zn at 2.54 to 2.85 Å and 3 Zr (1 at 2.89, 1 at 2.90 and 1 at 2.95 Å)"}, "shortest_distances_of_other_pairs_Å": {"Zr–Zr": 3.89, "Cu–Cu": 3.95}, "lowest_mixture_of_other_formulas": [{"formula": "ZrCu4Zn8", "space_group": "I4/mmm", "share_of_atoms": 0.583, "formation_energy_eV_per_atom": -0.193, "structure_is_from": "Alexandria"}, {"formula": "ZrZn3", "space_group": "P6_3/mmc", "share_of_atoms": 0.272, "formation_energy_eV_per_atom": -0.322, "structure_is_from": "the Materials Project"}, {"formula": "Zr6Cu7Zn16", "space_group": "Fm-3m", "share_of_atoms": 0.144, "formation_energy_eV_per_atom": -0.281, "structure_is_from": "the Materials Project"}], "energy_above_that_mixture_meV_per_atom": 24}, "notes_on_the_results": {"notes": ["No lower state came from starting with parallel or opposed spins."]}, "run_times": {"relaxation_and_ground_state": ["The learned potential PET-MAD, first guess at the structure, which DFT may not use (28 atoms): 22 s on 4 vCPUs (AMD EPYC).", "r²SCAN single point, 12 runs: from 16 s (28 atoms, 96 k-points, light settings) to 2.4 min (56 atoms, 64 k-points, spin-polarised, light settings) on 16 vCPUs (Intel Xeon), summing to 11 min.", "r²SCAN relaxation (28 atoms, 96 k-points, 6 steps): 41 s on 16 vCPUs (Intel Xeon).", "r²SCAN single point with band energies (28 atoms, 128 k-points, bands at 109 k-points): 45 s on 16 vCPUs (Intel Xeon).", "Together these used 3.2 vCPU-hours."]}}